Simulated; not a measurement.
{"formula": "Mn2GeS4", "space_group": "Pnma", "property": "electronic permittivity and Born charges", "method": {"name": "HSE06 perturbation theory, with the ions held, on the structure from r²SCAN, in its magnetic order", "program": "dft", "known_error": "In our tests of HSE06 on 15 magnetic insulators, beside four in which it gave no value or didn't finish, the electronic permittivity was typically 6% from the measured one, and no crystal's mean error was much over 10%, except in two compounds of Eu, whose values were 20 and 51% too high."}, "notes": ["The indices and the reflectance, at normal incidence, hold well below the gap and above the vibrations, and the polarisability is by Clausius and Mossotti's relation. A single permittivity is a mean over directions, and the single index and the reflectance follow from the mean electronic permittivity. The principal indices are listed lowest first, and the birefringence is their spread.", "Tensors have x along a and y in the plane of a and b, and a Born tensor is that of the atom at its site's listed position, with a row for each direction of the field. An element's sites are numbered in the structure's order.", "The structure's stability wasn't tested in HSE06.", "The remaining notes are on the crystal's structure and ground state.", "r²SCAN can choose the wrong magnetic order, or give one to a crystal that really has none."], "caution": "Some of these results are doubtful; see the notes after them.", "structure": {"cell": {"a": 12.717, "b": 7.403, "c": 6.021}, "sites": [["Mn", "4a", 0, 0, 0], ["Mn", "4c", 0.2713, 0.25, -0.0067], ["Ge", "4c", 0.0895, 0.25, 0.4146], ["S", "4c", 0.0927, 0.25, 0.7789], ["S", "4c", 0.4298, 0.25, 0.2426], ["S", "8d", 0.1677, 0.0157, 0.2495]], "relaxed_in": "r²SCAN", "starting_structure": "a measured one from the Crystallography Open Database"}, "values": {"electronic_permittivity": 6.0, "refractive_index": 2.45, "principal_refractive_indices": [2.395, 2.397, 2.554], "birefringence": 0.159, "reflectance_below_the_gap": 0.177, "electronic_polarisability_Å3_per_formula_unit": 21.1, "electronic_permittivity_tensor": [[5.74, 0, 0], [0, 5.74, 0], [0, 0, 6.52]], "born_charges_e": [{"site": "Mn1", "mean": 2.37, "tensor": [[2.0, 0.54, 0.18], [0.44, 2.42, 0.32], [-0.01, 0.04, 2.7]]}, {"site": "Mn2", "mean": 2.65, "tensor": [[2.94, 0, -0.11], [0, 2.62, 0], [0.05, 0, 2.38]]}, {"site": "Ge", "mean": 2.79, "tensor": [[2.32, 0, 0.05], [0, 2.53, 0], [0.04, 0, 3.52]]}, {"site": "S1", "mean": -1.92, "tensor": [[-1.48, 0, 0.06], [0, -1.41, 0], [0.04, 0, -2.86]]}, {"site": "S2", "mean": -1.93, "tensor": [[-2.34, 0, -0.05], [0, -1.51, 0], [-0.18, 0, -1.94]]}, {"site": "S3", "mean": -1.98, "tensor": [[-1.72, 0.25, 0], [0.33, -2.33, 0.08], [-0.07, 0.17, -1.9]]}]}, "ground_state": {"method": "r²SCAN", "program": "dft", "energy_above_hull_meV_per_atom": 0, "magnetic_order": "antiferromagnetic"}, "notes_on_the_results": {"notes": ["The field's k-mesh was a little too coarse. So HSE06's response is corrected by half of the change that PBEsol+U shows from that mesh to a converged one, since HSE06's electronic permittivity changed by about that share in our tests. Uncorrected, the mean electronic permittivity is 5.93.", "Where the gap without exact exchange is narrow or closed, as it is here, HSE06's electronic permittivity can be far off.", "The remaining notes are on the crystal's structure and ground state.", "The crystal's relaxation moved far from the starting structure.", "An atom of Mn has a shortest bond of 2.51 Å, against 2.28 in the starting structure. So it may have ended in a higher spin state than the real crystal's, and then the structure, moments and gap aren't the real one's.", "Without a U, the gap in r²SCAN of a compound with moments on an open d shell can be several times too narrow."]}, "run_times": {"this_property": ["HSE06 single point (28 atoms, 18 k-points, spin-polarised): 96 s on 16 vCPUs (AMD EPYC).", "HSE06 DFPT permittivity and Born charges with their ground state (28 atoms, 18 k-points, spin-polarised): 69 min on 32 vCPUs (AMD EPYC).", "PBEsol+U single point (28 atoms, 18 k-points, spin-polarised): 24 s on 4 vCPUs (AMD EPYC).", "PBEsol+U single point (28 atoms, 90 k-points, spin-polarised): 25 s on 16 vCPUs (AMD EPYC).", "PBEsol+U single point with band energies, 3 runs (28 atoms, 90 k-points, spin-polarised): from 29 s (bands at 13 k-points) to 63 s (bands at 81 k-points) on 16 vCPUs (AMD EPYC), summing to 2.2 min.", "PBEsol+U DFPT permittivity and Born charges with their ground state (28 atoms, 18 k-points, spin-polarised): 6.6 min on 16 vCPUs (AMD EPYC).", "PBEsol+U DFPT permittivity and Born charges with their ground state (28 atoms, 48 k-points, 192-point k-mesh for the field's response in a reduced basis, spin-polarised): 9.4 min on 32 vCPUs (AMD EPYC).", "Together these used 45 vCPU-hours."]}}